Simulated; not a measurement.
{"formula": "Zr3Sn", "space_group": "Pm-3n", "property": "Mössbauer parameters", "of": {"nucleus": "119Sn"}, "method": {"name": "r²SCAN", "program": "dft", "known_error": "In our tests its isomer shifts missed 27 measured ones by 0.12 mm/s on average, and its splittings were typically a quarter off, and too large for tin(II)."}, "notes": ["The parameters are for atoms at rest.", "The hyperfine field rests on the calculated magnetic order, leaves out its orbital and dipolar parts, and isn't given as a value. At Sb in Pd₂MnSb it was 15% too large (Phys. Rev. C 13, OSTI 7362589).", "The isomer shift is against CaSnO₃ or SnO₂, from the density at the nucleus by a straight line that is fitted to measured shifts. How well it ranks similar crystals hasn't been tested.", "The values leave out spin–orbit coupling."], "caution": "The crystal's structure or ground state is in some doubt; see the notes after the results.", "structure": {"cell": {"a": 5.637}, "sites": [["Zr", "6c", 0.25, 0, 0.5], ["Sn", "2a", 0, 0, 0]], "relaxed_in": "r²SCAN", "starting_structure": "a calculated one from the Materials Project"}, "values": {"sites": {"Sn": {"isomer_shift_mm_per_s": 1.51, "quadrupole_splitting_mm_per_s": 0, "contact_hyperfine_field_T": null}}}, "ground_state": {"method": "r²SCAN", "program": "dft", "energy_above_hull_meV_per_atom": 24, "magnetic_order": "ferromagnetic"}, "notes_on_the_results": {"notes": ["At Sn the calculation gives a contact hyperfine field of −14.0 T, counted as positive along the crystal's net spin moment.", "By Löwdin's projections, Sn's valence shell holds 1.31 s and 3.23 p electrons. These counts move charge from anions to cations, so they compare only between sites with like neighbours, and to about 0.03 electron. In a few test crystals an s electron was worth about +3.6 mm/s of shift, and a p electron −0.4.", "The remaining notes are on the crystal's structure and ground state.", "DFT often gives a metal weak moments that the real one lacks, so this one's may not be real."]}, "run_times": {"this_property": ["r²SCAN single point with electric field gradients, 2 runs (8 atoms, spin-polarised): 13 s (11×11×11 k-mesh) and 15 s (2,916 k-points) on 16 vCPUs (AMD EPYC).", "r²SCAN single point (8 atoms, 500 k-points, spin-polarised): 33 s on 4 vCPUs (Intel Xeon).", "Together these used 9.7 vCPU-minutes."]}}